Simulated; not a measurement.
{"property": "migration barrier of a dopant or an impurity", "host": "SiO2", "host_structure": "α-quartz", "guest": "Ca", "defect": "interstitial Ca", "charge": 2, "unpaired_electrons": 0, "choice_of_charge": "Only this charge was tried. It needn't be the stable one at a given Fermi level.", "definition": "The highest point of the lowest path that was found on which the guest can travel without end in at least one direction, counted from the defect's lowest form (a form is a relaxed local minimum), at a fixed charge and spin. As for diffusion in equilibrium, the path needn't pass through that form, though a guest that starts there has to get out of it first. The guest may take a host atom's site while that atom stays beside it (within 3.3 Å for the lowest form, unless the path has a lower one, and about 4.7 Å on the way, or 0.3 Å more in the larger cell). It leaves out the energy to form the defect, and any trapping at others.", "method": "Plane-wave PAW DFT in our DFT code, on the host's r²SCAN lattice, with the supercell fixed and all atoms free. Forms were relaxed from many starts and joined by climbing-image elastic bands, in r²SCAN at 420 eV, in 72 sites with one mean-value k-point. The search then went on from its low forms and hops in 243 sites with the Γ point. In all it took 95 relaxations and 52 bands in r²SCAN. r²SCAN's barrier is from single points on the deciding structures, at 520 eV with one mean-value k-point. HSE06's adds to each of those the change from r²SCAN to HSE06 in the 72-site cell, where both relaxed the forms and the bands. HSE06 had no search of its own. The barrier has no spin polarisation. Single points at 420 eV, with the searches' k-points, then tested the lowest form and the highest saddle against r²SCAN's triplet and, if that lay under 2.5 eV above, against a start with opposite spins. Warnings about magnetism can come from those. A charged cell has a uniform background, and no correction, which would nearly cancel in a barrier. There is no zero-point, thermal, spin–orbit or added dispersion term.", "known_errors": "Against measured barriers of interstitials, r²SCAN missed 13 in covalent semiconductors, mostly silicon, by 0.11 eV on average (at worst 0.75 too low); 5 of H, Li and He in TiO₂, SnO₂ and In₂O₃ by 0.42 eV on average (at worst 1.15 too low); and 10 loosely measured ones, most in nitrides, by 0.43 eV on average (at worst 1.15 too low). HSE06 did about as well. None was of a halogen or in HfO₂, ZrO₂ or Al₂O₃, and a measured barrier can include trapping or be along a harder direction. The search can miss a lower form or path. A second one, with other random starts and twice the effort, moved 3 of 97 barriers by over 0.1 eV. VASP, on the same structures, came within 0.02 eV of 18 r²SCAN barriers of closed-shell defects in hosts with a gap, on average, and 0.11 at worst.", "migration_barrier_eV": {"r2SCAN": 0.31, "HSE06": 0.3}, "r2SCAN_barrier_is_for_travel": "along [0 0 1]", "directions": {"about": "These are r²SCAN's as relaxed, and those by extent count from form A. Directions and planes are in the conventional cell, and stand for their equivalents, which together may span more dimensions than one path does. All but the lowest had a lighter search, and so are upper bounds.", "r2SCAN_barriers_by_extent_of_travel_eV": {"along [0 0 1]": 0.31, "in all three dimensions": 1.4}}, "path": {"about": "Structures and energies here are r²SCAN's as relaxed, before the final single points, and energies count from form A. A letter stands for all of a form's copies by symmetry, and a hop may be taken either way. Up to five of the lowest forms are listed, with those on the path. Other atoms than those named may lie well off their sites.", "forms": {"A": {"r2SCAN_energy_eV": 0.0, "is": "Ca between the sites. Nearest to the guest are 6 O at 2.23 to 2.40 Å."}}, "hops": [{"hop": 1, "between": ["A", "A"], "largest_moves": "Ca by 1.9 Å", "r2SCAN_energies_along_it_eV": [0.0, 0.02, 0.11, 0.24, 0.31, 0.24, 0.11, 0.03, 0.0], "is_the_highest": true}], "a_sequence_of_hops_that_repeats": [1], "at_the_highest_saddle": "Nearest to the guest are 4 O at 2.22 to 2.26 Å."}, "r2SCAN_as_relaxed_by_sites_in_the_supercell_eV": {"72": 0.33, "243": 0.31, "72, for the larger cell's form and saddle": 0.33}, "structures": {"about": "The cells are the host's r²SCAN ones. The atoms are those within 4.5 Å of the guest, in Å from it, as r²SCAN relaxed them. The saddle needn't lie beside the lowest form.", "space_group": "P3_221 (154)", "conventional_cell_ang": [[4.921, 0.0, 0.0], [-2.46, 4.262, 0.0], [0.0, 0.0, 5.416]], "supercell_ang": [[-7.381, 12.785, 0.0], [-7.381, -12.785, 0.0], [0.0, 8.523, 16.249]], "lowest_form": ["Ca 0.00 0.00 0.00", "O 0.00 -2.22 -0.22", "O 0.01 2.22 0.23", "O 1.09 1.14 -1.80", "O 1.09 -1.14 1.80", "O -1.72 0.80 1.47", "O -1.72 -0.80 -1.47", "Si -1.47 2.35 0.96", "Si -1.48 -2.35 -0.96", "Si 1.14 -2.56 0.94", "Si 1.14 2.56 -0.94", "O 2.83 -0.68 -1.42", "O 2.83 0.68 1.42", "Si 2.03 0.03 -2.64", "Si 2.03 -0.03 2.64", "O 1.04 -1.06 -3.29", "O 1.04 1.07 3.29", "O -2.51 2.72 -0.19", "O -2.51 -2.72 0.19", "O 2.56 -2.70 0.24", "O 2.56 2.70 -0.24", "Si -2.73 0.10 2.62", "Si -2.73 -0.10 -2.62", "O -3.60 -1.01 1.85", "O -3.61 1.01 -1.85", "Si 3.52 -2.07 -0.92", "Si 3.52 2.07 0.92", "O -1.81 0.58 -3.74", "O -1.80 -0.58 3.74", "O -1.43 -3.33 -2.19", "O -1.43 3.33 2.19", "O 0.71 3.83 -1.76", "O 0.71 -3.83 1.76"], "highest_saddle": ["Ca 0.00 0.00 0.00", "O 1.82 -1.11 -0.63", "O 1.82 1.12 0.62", "O -1.87 -0.70 1.06", "O -1.86 0.72 -1.06", "O 0.22 -1.60 2.33", "O 0.22 1.62 -2.33", "Si 2.87 0.01 0.00", "Si -2.94 0.01 0.00", "Si -1.26 -2.06 1.82", "Si -1.26 2.08 -1.82", "O 0.32 -1.60 -2.68", "O 0.32 1.62 2.67", "Si 1.51 -2.28 -1.79", "Si 1.50 2.29 1.78", "O -1.05 -3.10 0.62", "O -1.05 3.13 -0.62", "O 0.95 -3.57 -1.03", "O 0.94 3.58 1.02", "O 3.69 -0.60 1.20", "O 3.69 0.62 -1.21", "O -2.10 -2.39 -2.34", "O -2.10 2.41 2.33", "O -3.78 -1.11 -0.74", "O -3.78 1.13 0.73", "Si -1.07 -1.93 -3.50", "Si -1.07 1.95 3.49", "Si -0.06 -4.26 0.03", "Si -0.06 4.28 -0.04", "Si 1.25 -2.16 3.51", "Si 1.25 2.18 -3.52"]}, "warnings_in_any_run_including_those_set_aside": {"cutoff_below_recommended": "The cutoff of 420 eV is below the recommended 500 eV.", "barrier_in_doubt": "The path is highest at an end point, so it has no barrier, to the accuracy of force_tolerance.", "neb_end_point": "The last end point is at least 0.119 eV higher than another geometry on the same side of the energy maximum, so the barrier from this end point is underestimated.", "lost_moment": "An atom or the cell lost its initial magnetic moment."}, "run_times": ["a first look at one charge, with several r²SCAN relaxations side by side, in our DFT code (73 atoms): 131 s on 16 vCPUs (AMD EPYC).", "a stretch of the search, which is many r²SCAN relaxations and elastic bands, in our DFT code, 2 runs (73 to 244 atoms): 2,528 to 3,012 s each on 16 vCPUs (AMD EPYC).", "r²SCAN single point, in our DFT code, 2 runs (73 atoms): 14 to 15 s each on 16 vCPUs (AMD EPYC).", "r²SCAN single point, at the higher cutoff and on the finer mesh, in our DFT code, 3 runs (244 atoms): 46 to 51 s each on 16 vCPUs (AMD EPYC).", "relaxations in r²SCAN and then in HSE06, in our DFT code (73 atoms): 49 s on 16 vCPUs (AMD EPYC).", "elastic bands in r²SCAN and then in HSE06, with their ends' relaxations, in our DFT code, 2 runs (73 atoms): 233 to 302 s each on 16 vCPUs (AMD EPYC).", "HSE06 single point, in our DFT code (73 atoms): 27 s on 16 vCPUs (AMD EPYC).", "r²SCAN single points that test a closed shell against spin-polarised states, in our DFT code, 3 runs (73 to 244 atoms): 35 to 117 s each on 16 vCPUs (AMD EPYC, Intel Xeon)."]}